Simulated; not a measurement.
{"formula": "Y2PdCu3Ge4", "space_group": "P-4m2", "property": "relaxed structure and formation energy", "method": {"name": "r²SCAN", "program": "dft", "known_error": "On alloys and other crystals with few anions or none in our tests, it missed measured formation enthalpies by 0.05 eV per atom and volumes by 1.5% on average. Its competing phases and elements may have used any of our builds. Put on one zero, their energies agreed within 0.13 meV per atom in nine of ten, but about one magnetic run in fifty ended in another state."}, "notes": ["A learned potential took the relaxation's first steps, and DFT finished it. No distortion of lower symmetry was looked for, except any that an order of spins or orbitals brings, so the crystal may be unstable against one.", "The hull is built from a list of measured and predicted phases of these elements, in the same method. Most of those were relaxed by a learned potential and then loosely by DFT, which in a few left the potential's cell as it was.", "In our tests the cohesive energies of 22 transition metals missed by 0.4 eV per atom on average, and a compound carries its elements' errors in proportion.", "The states at the Fermi level are averaged over about 0.1 eV.", "A label such as Cu1 counts that element's sites, in the structure's order.", "The formation energy is relative to hcp Y (ferromagnetic in r²SCAN, unlike the real metal; the moments lower that metal by about 40 meV per Y atom), fcc Pd (ferromagnetic in r²SCAN, unlike the real metal; the moments lower that metal by about 10 meV per Pd atom), fcc Cu and diamond Ge.", "Our list of phases has no other structure of this formula, so none was compared."], "values": {"formation_energy_eV_per_atom": -0.573, "energy_above_hull_meV_per_atom": 50, "cohesive_energy_eV_per_atom": 4.53, "band_gap_eV": 0.0, "states_at_fermi_level_per_eV_per_atom": 0.31, "unenhanced_sommerfeld_coefficient_mJ_per_K2_per_mol_of_atoms": 0.73, "density_g_per_cm3": 7.41, "volume_Å3_per_atom": 17.15, "magnetic_order": "none", "dimensions_of_bonding": 3, "is_polar": false, "nearest_neighbours_Å": {"Cu–Ge": 2.34, "Pd–Ge": 2.48, "Y–Ge": 3.14}, "neighbours": {"Y": "8 Ge (4 at 3.14 and 4 at 3.24 Å), 6 Cu (4 at 3.16 and 2 at 3.26 Å) and 2 Pd at 3.26 Å", "Pd": "4 Ge at 2.48 Å, 4 Cu at 2.92 Å and 4 Y at 3.26 Å", "Cu1": "4 Ge at 2.48 Å, 4 Pd at 2.92 Å and 4 Y at 3.26 Å", "Cu2": "5 Ge (1 at 2.34 and 4 at 2.44 Å) and 4 Y at 3.16 Å", "Ge1 and Ge2": "4 Cu at 2.44 Å, 4 Ge at 2.92 Å and 4 Y at 3.24 Å [distorted cuboctahedron]", "Ge3": "3 Cu (1 at 2.34 and 2 at 2.48 Å), 2 Pd at 2.48 Å and 4 Y at 3.14 Å"}, "shortest_distances_of_other_pairs_Å": {"Cu–Cu": 3.92}, "lowest_mixture_of_other_formulas": [{"formula": "YCu2Ge2", "space_group": "I4/mmm", "share_of_atoms": 0.75, "formation_energy_eV_per_atom": -0.552, "structure_is_from": "the Materials Project"}, {"formula": "YPd2Ge2", "space_group": "I4/mmm", "share_of_atoms": 0.25, "formation_energy_eV_per_atom": -0.837, "structure_is_by_analogy": true}], "energy_above_that_mixture_meV_per_atom": 50}, "structure": {"cell": {"a": 4.136, "c": 10.03}, "sites": [["Y", "2g", 0, 0.5, 0.2514], ["Pd", "1a", 0, 0, 0], ["Cu", "1b", 0.5, 0.5, 0], ["Cu", "2g", 0, 0.5, 0.6298], ["Ge", "1c", 0.5, 0.5, 0.5], ["Ge", "1d", 0, 0, 0.5], ["Ge", "2g", 0, 0.5, 0.8633]], "relaxed_in": "r²SCAN", "before_relaxation": {"source": "a calculated one from the Alexandria database", "space_group": "P-4m2", "cell": {"a": 4.147, "c": 10.23}, "sites": [["Y", "2g", 0, 0.5, 0.2496], ["Pd", "1a", 0, 0, 0], ["Cu", "1b", 0.5, 0.5, 0], ["Cu", "2g", 0, 0.5, 0.6323], ["Ge", "1c", 0.5, 0.5, 0.5], ["Ge", "1d", 0, 0, 0.5], ["Ge", "2g", 0, 0.5, 0.8629]]}}, "notes_on_the_results": {"notes": ["No lower state came from starting with parallel spins."]}, "run_times": {"relaxation_and_ground_state": ["The learned potential PET-MAD, first guess at the structure, which DFT may not use (10 atoms): 13 s on 4 vCPUs (AMD EPYC).", "r²SCAN single point, 5 runs (10 atoms): from 14 s (196 k-points, light settings) to 39 s (576 k-points) on 4 vCPUs (Intel Xeon), summing to 2.1 min.", "r²SCAN relaxation, 2 runs (10 atoms): 12 s (256 k-points, 5 steps) and 15 s (576 k-points, 6 steps) on 16 vCPUs (AMD EPYC).", "r²SCAN single point with band energies (10 atoms, 256 k-points, bands at 144 k-points): 8 s on 16 vCPUs (AMD EPYC).", "Together these used 19 vCPU-minutes."]}}